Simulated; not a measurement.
{"formula": "Ba2YInTe5", "space_group": "Cmc2_1", "property": "Seebeck coefficient against doping and temperature", "of": {"carriers": "holes"}, "method": {"name": "Boltzmann equation at a constant relaxation time, on r²SCAN's bands with spin–orbit coupling and without rVV10", "program": "The DFT code and BoltzTraP2 26.3.1", "known_error": "In our tests on 18 doped crystals with gaps under 1 eV in r²SCAN, it missed 76 measured coefficients by 24 μV/K in the median, and nine in ten by under 100. Our checks add no k-points between the lines that a note describes, so a value can occasionally be off by several times what they show, above all where many bands cross near an edge, as in a supercell."}, "notes": ["Each mass is that of one parabolic band with as many holes and the same conductivity or Seebeck coefficient. Those are of the holes alone, and count the undoped crystal's own among them.", "The values without an axis are for grains of all orientations side by side.", "While one sign of carrier conducts, the coefficient depends on how the relaxation time changes with energy, and not on its length. The second set of values has scattering in proportion to the density of states, which in doped crystals missed measurements by more, nearly always falling short, and sometimes had the wrong sign.", "The highest power factor is sought among the dopings of 10¹⁷ to 10²¹ per cm³ that give the coefficient the carriers' own sign, and leave the Fermi level within 0.5 eV of the gap.", "Doping only moves the Fermi level in the static crystal's bands, which is crude at 10²¹ per cm³. Phonon drag and polarons are left out, and whether the crystal can be so doped or so heated isn't calculated.", "The remaining notes are on the crystal's structure and ground state.", "Without spin–orbit coupling, a narrow gap in r²SCAN+rVV10 of a compound of Sb, Te, Hg or Tl can be too wide as well as too narrow.", "With spin–orbit coupling a gap in r²SCAN+rVV10 is usually too narrow, so it needn't be nearer the real one than the gap without."], "caution": "Some of these results are doubtful; see the notes after them.", "structure": {"cell": {"a": 4.545, "b": 20.228, "c": 14.189}, "sites": [["Ba", "4a", 0, 0.1191, 0], ["Ba", "4a", 0, 0.1304, 0.3663], ["Y", "4a", 0, 0.2088, 0.6642], ["In", "4a", 0, 0.444, 0.249], ["Te", "4a", 0, 0.049, 0.6316], ["Te", "4a", 0, 0.2922, 0.0207], ["Te", "4a", 0, 0.3097, 0.3174], ["Te", "4a", 0, 0.3563, 0.681], ["Te", "4a", 0, 0.4956, 0.921]], "relaxed_in": "r²SCAN+rVV10", "starting_structure": "a measured one from the Crystallography Open Database"}, "values": {"net_doping_per_cm3": [1e+18, 1e+19, 1e+20, 1e+21], "seebeck_coefficient_microvolt_per_K": {"300 K": [440, 252, 116, 22], "600 K": [563, 367, 188, 50], "900 K": [415, 424, 236, 76]}, "seebeck_coefficient_with_scattering_by_density_of_states_microvolt_per_K": {"300 K": [355, 170, 54, -7], "600 K": [471, 278, 112, 0], "900 K": [112, 336, 159, 16]}, "seebeck_coefficient_by_axis_microvolt_per_K": {"a": {"300 K": [449, 264, 129, 34], "600 K": [583, 388, 208, 72], "900 K": [288, 448, 262, 107]}, "b": {"300 K": [424, 235, 99, 17], "600 K": [544, 349, 174, 33], "900 K": [584, 408, 219, 48]}, "c": {"300 K": [467, 279, 127, null], "600 K": [573, 376, 188, null], "900 K": [367, 419, 228, null]}}, "conductivity_over_relaxation_time_1e18_per_ohm_m_s": {"300 K": [0.042, 0.4, 3.4, 21], "600 K": [0.034, 0.33, 3.0, 19], "900 K": [0.035, 0.28, 2.6, 17]}, "conductivity_over_relaxation_time_by_axis_1e18_per_ohm_m_s": {"a": {"300 K": [0.033, 0.32, 3.0, 24], "600 K": [0.03, 0.3, 2.9, 23], "900 K": [0.039, 0.27, 2.7, 22]}, "b": {"300 K": [0.067, 0.62, 4.4, 23], "600 K": [0.045, 0.44, 3.8, 21], "900 K": [0.037, 0.34, 3.1, 17]}, "c": {"300 K": [0.027, 0.27, 2.8, null], "600 K": [0.025, 0.25, 2.5, null], "900 K": [0.028, 0.21, 2.0, null]}}, "undoped_seebeck_coefficient_microvolt_per_K": {"600 K": -358, "900 K": -269}, "undoped_seebeck_coefficient_with_scattering_by_density_of_states_microvolt_per_K": {"600 K": -602, "900 K": -436}, "undoped_seebeck_coefficient_by_axis_microvolt_per_K": {"a": {"600 K": -594, "900 K": -425}, "b": {"600 K": 596, "900 K": 515}, "c": {"600 K": -455, "900 K": -327}}, "undoped_conductivity_over_relaxation_time_1e18_per_ohm_m_s": {"600 K": 0.00093, "900 K": 0.028}, "undoped_conductivity_over_relaxation_time_by_axis_1e18_per_ohm_m_s": {"a": {"600 K": 0.0015, "900 K": 0.046}, "b": {"600 K": 0.00045, "900 K": 0.011}, "c": {"600 K": 0.00088, "900 K": 0.026}}, "undoped_carriers_of_each_sign_per_cm3": {"600 K": 7900000000000000.0, "900 K": 2.7e+17}, "fermi_level_below_the_valence_band_top_eV": {"300 K": [-0.06, 0.0, 0.1, 0.32], "600 K": [-0.2, -0.08, 0.06, 0.3], "900 K": [-0.36, -0.18, 0.01, 0.28]}, "conductivity_mass_in_electron_masses": {"300 K": [0.67, 0.7, 0.83, 1.4], "600 K": [0.84, 0.85, 0.92, 1.5], "900 K": [1.0, 1.0, 1.1, 1.7]}, "seebeck_mass_in_electron_masses": {"300 K": [0.66, 0.69, 0.92, 0.75], "600 K": [0.86, 0.87, 0.94, 0.83], "900 K": [0.92, 0.92, 0.94, 0.87]}, "highest_power_factor_over_relaxation_time_1e10_W_per_m_K2_s": {"300 K": 4.6, "600 K": 11, "900 K": 17}, "doping_at_that_power_factor_per_cm3": {"300 K": 1e+20, "600 K": 2e+20, "900 K": 3e+20}, "seebeck_coefficient_at_that_power_factor_microvolt_per_K": {"300 K": 100, "600 K": 147, "900 K": 167}, "gap_of_these_bands_eV": 0.85}, "ground_state": {"method": "r²SCAN+rVV10", "program": "dft", "energy_above_hull_meV_per_atom": 0, "magnetic_order": "none"}, "notes_on_the_results": {"notes": ["The undoped crystal's own electrons and holes change the coefficient by 10 μV/K or more up to 10¹⁸ per cm³ at 900 K, and the second set's often at heavier doping and lower temperature too. Those values hang on the gap, and on giving electrons and holes the same relaxation time. r²SCAN usually makes a gap too narrow. HSE06 gives these bands a gap of 1.14 eV.", "The bands have a gap of 0.85 eV, against a gap of 1.07 eV without spin–orbit coupling.", "The sums count the calculated bands' states within 1.2 eV of the band edges, with BoltzTraP2's limit on the Fermi function's argument (fd._FD_XMAX) set to 60. For the second set, our script finds the mean squared velocity at each energy in bins of 0.005 meV, on up to eight randomly shifted k-meshes.", "BoltzTraP2 interpolated the bands from 168 k-points that symmetry leaves distinct, and misses further points near the edges by about 3 meV. The crystal's lattice planes lie up to 14.2 Å apart, so each k-point near a band edge was put on a line of 12 across the zone, at right angles to those planes. As a check, the sums were repeated with lines of half as many, and with a Fourier series that is smoother from one line to the next, each time with other random shifts. That changes the given tables of Seebeck coefficients and conductivities by 5% or less, with a coefficient's size taken as at least 86 μV/K and at most 500. Any that it changes by over 5%, or doesn't give, is null, as is an axis's coefficient wherever its conductivity is. So is any mass or power factor that rests on one, or itself changes by over 10%, or whose best doping isn't settled.", "The undoped values hang on the gap, and the coefficient above all on the assumption that electrons and holes have the same relaxation time. At 600 K they hold only for a perfect crystal, since a real one's defects can outnumber so few carriers. At 300 K so few carriers cross the gap that they aren't given."]}, "run_times": {"this_property": ["r²SCAN single point, 2 runs (18 atoms): 39 s (20 k-points) and 40 s (81 k-points) on 4 vCPUs.", "r²SCAN single point with band energies, 2 runs (18 atoms, 20 k-points): 42 s (bands at 26 k-points) and 62 s (bands at 4 k-points) on 4 vCPUs.", "r²SCAN+SOC single point with band energies (18 atoms, 20 k-points, bands at 20 k-points): 2.9 min on 4 vCPUs (Intel Xeon 6975P-C).", "r²SCAN+SOC single point with band energies, 3 runs (18 atoms, 20 k-points): from 2.1 min (bands at 34 k-points) to 8.8 min (bands at 96 k-points) on 16 vCPUs (Intel Xeon), summing to 14 min.", "BoltzTraP2, band interpolation and Boltzmann transport, 3 runs (18 atoms, 28 bands): from 14 s (135 irreducible k-points) to 15 s (168 irreducible k-points) on 4 vCPUs (AMD EPYC), summing to 43 s.", "Together these used 4.2 vCPU-hours."]}}